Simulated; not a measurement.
{"formula": "C12H19NO7", "space_group": "P2_1", "property": "Bader charges", "method": {"name": "r²SCAN+rVV10, with Bader's analysis of the density", "program": "our DFT code", "known_error": "In our tests on over 100 crystals, our DFT code's and VASP's mean charges of an element differed by 0.01 e in the median, and by about 0.3 e at most, in perchlorates, where our DFT code's match a calculation with all the electrons."}, "notes": ["Sites are numbered by element in the order of the structure's list, and are given only where an element's atoms differ by 0.05 e or more.", "A Bader charge is not an oxidation state: in a salt it's usually smaller, and in an alloy it also counts how the atoms share the space.", "Our own script averages the atoms' charges, and gives any maximum of the density on a bond between two like atoms of a non-metal or metalloid to those atoms.", "The remaining notes are on the crystal's structure and ground state.", "In a crystal of molecules, the gap in r²SCAN+rVV10 was typically 35 to 45% narrower than by G₀W₀ in our tests."], "structure": {"cell": {"a": 6.298, "b": 14.729, "c": 7.164, "beta": 107.43}, "sites": [["C", "2a", -0.0018, 0, 0.1328], ["C", "2a", 0.0463, 0.5916, 0.795], ["C", "2a", 0.0668, 0.202, 0.4743], ["C", "2a", 0.0982, 0.2681, 0.8997], ["C", "2a", 0.0605, 0.6844, 0.3766], ["C", "2a", 0.235, 0.1844, 0.8845], ["C", "2a", 0.235, 0.9201, 0.7699], ["C", "2a", 0.297, 0.2434, 0.5729], ["C", "2a", 0.4119, 0.4863, 0.6499], ["C", "2a", 0.4072, 0.2023, 0.7766], ["C", "2a", 0.4581, 0.3908, 0.5932], ["C", "2a", 0.5002, 0.3916, 0.3944], ["H", "2a", 0.0335, 0.2644, 1.0246], ["H", "2a", 0.0271, 0.7482, 0.6394], ["H", "2a", 0.0347, 0.9494, 0.2495], ["H", "2a", 0.0559, 0.9298, 0.7279], ["H", "2a", 0.1435, 0.4786, 0.9883], ["H", "2a", 0.1419, 0.0051, 0.0781], ["H", "2a", 0.1901, 0.3308, 0.9043], ["H", "2a", 0.1891, 0.0688, 0.4672], ["H", "2a", 0.2235, 0.6541, 0.4448], ["H", "2a", 0.251, 0.5083, 0.5533], ["H", "2a", 0.2822, 0.8559, 0.8472], ["H", "2a", 0.3139, 0.1514, 1.0246], ["H", "2a", 0.3215, 0.9766, 0.8588], ["H", "2a", 0.4065, 0.487, 0.8005], ["H", "2a", 0.4043, 0.2289, 0.4809], ["H", "2a", 0.363, 0.6136, 0.1289], ["H", "2a", 0.3928, 0.8625, 0.3011], ["H", "2a", 0.4686, 0.7504, 0.1377], ["H", "2a", 0.5374, 0.5344, 0.6357], ["O", "2a", 0.0663, 0.1245, 0.7678], ["O", "2a", 0.0861, 0.7645, 0.2775], ["O", "2a", 0.1949, 0.6425, 0.8921], ["O", "2a", 0.2667, 0.3389, 0.5845], ["O", "2a", 0.2922, 0.9185, 0.5893], ["O", "2a", 0.3645, 0.371, 0.2416], ["O", "2a", 0.512, 0.12, 0.7507], ["N", "2a", 0.0899, 0.1164, 0.3818]], "relaxed_in": "r²SCAN+rVV10", "starting_structure": "a measured one from the Crystallography Open Database"}, "values": {"mean_charges_e": {"C": 0.62, "H": 0.11, "O": -1.16, "N": -1.3}, "charges_of_unlike_sites_e": {"C1": -0.06, "C2": 1.51, "C3": 0.38, "C4": 0.45, "C5": 1.03, "C6": 0.46, "C7": 0.41, "C8": 0.52, "C9": -0.01, "C10": 0.54, "C11": 0.54, "C12": 1.64, "H1": 0.05, "H2": 0.08, "H3": 0.08, "H4": 0.08, "H5": 0.07, "H6": 0.05, "H7": 0.07, "H8": 0.46, "H9": 0.07, "H10": 0.03, "H11": 0.05, "H12": 0.05, "H13": 0.06, "H14": 0.03, "H15": 0.04, "H16": 0.63, "H17": 0.07, "H18": 0.04, "H19": 0.03, "O1": -1.09, "O2": -1.1, "O3": -1.26, "O4": -1.11, "O5": -1.15, "O6": -1.23, "O7": -1.18}, "mean_basin_volumes_Å3": {"C": 6.9, "H": 5.9, "O": 14.9, "N": 12.9}}, "ground_state": {"method": "r²SCAN+rVV10", "program": "our DFT code", "energy_above_hull_meV_per_atom": 210, "magnetic_order": "none"}, "notes_on_the_results": {"notes": ["The remaining notes are on the crystal's structure and ground state.", "Its volume ends 6% smaller than in the measured structure from which it began. The calculation leaves out thermal and zero-point expansion."]}, "run_times": {"this_property": ["Our DFT code, r²SCAN+rVV10 single point with Bader charges (78 atoms, 64 k-points): 89 s on 16 vCPUs (Intel Xeon)."]}}